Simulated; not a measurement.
{"formula": "FeC6O3SCl2", "space_group": "P-1", "property": "magnetic ground state among collinear orders", "method": {"name": "r²SCAN+rVV10", "program": "dft", "known_error": "On insulators without a U in our tests, it told rightly whether a magnet has a net moment or is an antiferromagnet in 124 of 135, missed measured ordered moments by 0.4 μB on average, and gave an order to 9 of 22 that really have none. Its competing phases and elements may have used any of our builds. Put on one zero, their energies agreed within 0.13 meV per atom in nine of ten, but about one magnetic run in fifty ended in another state."}, "notes": ["In a crystal of molecules, the gap in r²SCAN+rVV10 was typically 35 to 45% narrower than by G₀W₀ in our tests."], "values": {"magnetic_order": "none", "kind_of_order_is_decided_in_this_method": true, "net_moment_μB_per_formula_unit": 0.0}, "structure": {"cell": {"a": 7.501, "b": 8.748, "c": 14.541, "alpha": 83.03, "beta": 81.09, "gamma": 66.32}, "sites": [["Fe", "2i", 0.167, 0.1271, 0.1883], ["Fe", "2i", 0.1743, 0.7522, 0.8494], ["C", "2i", 0.125, 0.6187, 0.6676], ["C", "2i", 0.1466, 0.767, 0.6349], ["C", "2i", 0.1429, 0.6538, 0.961], ["C", "2i", 0.1711, 0.4922, 0.6084], ["C", "2i", 0.1875, 0.9212, 0.8985], ["C", "2i", 0.2148, 0.7918, 0.5426], ["C", "2i", 0.2382, 0.5163, 0.514], ["C", "2i", 0.2456, 0.9241, 0.1493], ["C", "2i", 0.2595, 0.6655, 0.4812], ["C", "2i", 0.2911, 0.1899, 0.0871], ["C", "2i", 0.3451, 0.0907, 0.2639], ["C", "2i", 0.4279, 0.6373, 0.8187], ["O", "2i", 0.119, 0.5916, 0.033], ["O", "2i", 0.1939, 0.0336, 0.929], ["O", "2i", 0.2919, 0.7929, 0.1244], ["O", "2i", 0.3749, 0.2274, 0.0219], ["O", "2i", 0.4074, 0.4344, 0.2001], ["O", "2i", 0.4663, 0.0685, 0.3093], ["S", "2i", 0.0382, 0.6033, 0.7878], ["S", "2i", 0.0818, 0.9181, 0.7185], ["Cl", "2i", 0.1471, 0.3085, 0.6492], ["Cl", "2i", 0.247, 0.9729, 0.5044], ["Cl", "2i", 0.2982, 0.3607, 0.4399], ["Cl", "2i", 0.3409, 0.6951, 0.3666]], "relaxed_in": "r²SCAN+rVV10", "starting_structure": "a measured one from the Crystallography Open Database"}, "ground_state": {"method": "r²SCAN+rVV10", "program": "dft", "energy_above_hull_meV_per_atom": 342}, "notes_on_the_results": {"notes": ["No lower state came from starting with parallel or opposed spins."]}}